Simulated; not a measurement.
{"formula": "Fe5Ti3O12", "space_group": "P1", "property": "refractive index and optical absorption", "method": {"name": "r²SCAN+U by independent particles, moved to HSE06's gap, without excitons, local fields, phonons or spin–orbit coupling", "program": "dft", "known_error": "We have no test on magnets, and in our tests on 54 other crystals with direct gaps over 1.2 eV, it missed the refractive index measured below the gap by 3% on average."}, "notes": ["In a magnet one shift for all transitions is crude, and those within an ion's own shell, which colour many such crystals, are missing.", "The onsets share the error of HSE06's gap. In our tests on 44 magnetic insulators of 3d metals, HSE06 missed the measured gap, mostly an edge of absorption, by 0.7 eV on average, and was usually too wide.", "Coordinates of k are in the reciprocal axes of the conventional cell.", "The remaining notes are on the crystal's structure and ground state.", "In our tests on oxides, the gap in r²SCAN with a U missed measured ones by 0.5 eV on average, and was about as often too wide as too narrow.", "r²SCAN+U can choose the wrong magnetic order, or give one to a crystal that really has none."], "structure": {"cell": {"a": 5.121, "b": 5.524, "c": 7.417, "alpha": 95.29, "beta": 90.18, "gamma": 89.54}, "sites": [["Fe", "1a", 0, 0, 0], ["Fe", "1a", 0.0013, 0.4244, 0.7967], ["Fe", "1a", 0.4942, 0.9341, 0.793], ["Fe", "1a", 0.5083, 0.9346, 0.2874], ["Fe", "1a", 1.0075, 0.428, 0.2918], ["Ti", "1a", 0.0013, 1, 0.4963], ["Ti", "1a", 0.4987, 0.5107, 0.0043], ["Ti", "1a", 0.5003, 0.5025, 0.5018], ["O", "1a", 0.1258, 0.0639, 0.2487], ["O", "1a", 0.1806, 0.3655, 0.5583], ["O", "1a", 0.1874, 0.7097, 0.906], ["O", "1a", 0.3008, 0.239, 0.914], ["O", "1a", 0.3324, 0.8609, 0.5444], ["O", "1a", 0.3805, 0.552, 0.2417], ["O", "1a", 0.6492, 0.5511, 0.7371], ["O", "1a", 0.6566, 0.8599, 0.0412], ["O", "1a", 0.6926, 0.2327, 0.4205], ["O", "1a", 0.8181, 0.7237, 0.4173], ["O", "1a", 0.8234, 0.365, 0.0385], ["O", "1a", 0.8761, 0.0647, 0.7359]], "relaxed_in": "r²SCAN+U (U = 2.5 eV on Fe and 1.4 eV on Ti)", "starting_structure": "a calculated one from the Materials Project"}, "values": {"refractive_index_at_long_wavelengths": 2.41, "electronic_permittivity": 5.82, "refractive_index_at_589_nm": 2.36, "refractive_index_at_589_nm_by_polarisation": {"at 37° from a": 2.08, "at 30° from b": 2.45, "at 47° from c": 2.54}, "birefringence_at_long_wavelengths": 0.168, "birefringence_at_589_nm": 0.465, "abbe_number": null, "onset_of_direct_absorption_at_1_per_μm_eV": 1.77, "onset_above_band_gap_eV": 0.09, "onset_of_direct_absorption_at_10_per_μm_eV": 1.9, "direct_absorption_at_589_nm_per_μm": 2.4, "efficiency_of_an_ideal_solar_cell_0.5_μm_thick_by_direct_absorption_percent": 25.4}, "ground_state": {"method": "r²SCAN+U", "program": "dft", "energy_above_hull_meV_per_atom": 28, "magnetic_order": "ferrimagnetic"}, "notes_on_the_results": {"notes": ["Every transition is moved up by 0.52 eV, which makes the least direct gap 1.70 eV, as in HSE06. The band gap in HSE06 is 1.68 eV, and without phonons nothing is absorbed between the two.", "The transition across r²SCAN+U's least direct gap, at the zone-boundary point k = (0, 0, 0.5), is forbidden or nearly so: its Kane energy 2|p|²/m is under 0.01 eV. No transition at that point up to 3.0 eV higher has a mean Kane energy of 1 eV.", "The polarisations' onsets lie close together: their spread, from where one reaches 1 per μm to where all do, is 0.04 eV.", "Up to 9 eV, the mean ε₂, smoothed, has peaks of 1.8 at 1.9 eV, 2.8 at 3.2 eV, 5.7 at 5.4 eV and 5.3 at 8.0 eV.", "Light of 589 nm lies above the direct gap, so the index there is the real part of a complex one, which we haven't tested and which can change fast with the wavelength. The mean index doesn't rise from 656 nm to 486, where it is 2.80 and 2.58, so it has no Abbe number.", "Sunlight (AM1.5G) offers 23.2 mA/cm² above the band gap of 1.68 eV, of which a film 500 nm thick on a mirror, with no reflection at its front, absorbs 20.1. With only the radiative loss of a perfect absorber with that gap, a film's efficiency would be 25.4%."]}, "run_times": {"this_property": ["HSE06 single point with band energies (20 atoms, 32 k-points, bands at 2 k-points, spin-polarised): 2.2 min on 16 vCPUs (AMD EPYC).", "r²SCAN+U single point with independent-particle optics, 2 runs (20 atoms, 192 k-points, spin-polarised): 4.1 min (1 k-point for the optics, 65 empty bands) and 20 min (91 empty bands) on 16 vCPUs (AMD EPYC).", "Together these used 7.0 vCPU-hours."]}}